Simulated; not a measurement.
{"formula": "Li2SrNpBr8", "space_group": "P-1", "property": "magnetic ground state among collinear orders", "method": {"name": "r²SCAN+U (U = 1 eV on Np)", "program": "dft", "known_error": "Our tests don't give its error for the magnetic order of a compound of Np or Pu, and it can choose the wrong order, or give one to a crystal that really has none."}, "notes": ["The moments are spins alone, and a site's is that within a sphere whose radius is about 0.4 of its atom's shortest bond.", "A label such as Br2 counts that element's sites, in the structure's order.", "The values with spin–orbit coupling rest on a further run, with no atom moved and the spins started along c. All the others leave it out. A small change in an actinide's spin doesn't show that the coupling matters little.", "The moments on neptunium are the spins alone, without the orbital moment, which opposes the spin and is usually as large or larger. The real moments on neptunium, and their order, may be quite different, or they may vanish."], "caution": "Some of these results are doubtful; see the notes after them.", "values": {"magnetic_order": "ferromagnetic", "kind_of_order_is_decided_in_this_method": false, "net_moment_μB_per_formula_unit": 3.0, "magnetisation_T": 0.086, "site_moments_μB": {"Np": 2.98, "Br2": -0.03, "Br3": -0.04}, "with_spin_orbit": {"sizes_of_spin_moments_μB": {"Np": 2.83}, "net_spin_moment_μB_per_formula_unit": 2.88}, "without_it_on_the_same_k_points": {"sizes_of_spin_moments_μB": {"Np": 2.98}, "net_spin_moment_μB_per_formula_unit": 3.0}, "list_of_orders": [{"order": "spins opposed in all of the Np–Np pairs at 6.89 Å, all at 7.11 Å and all at 8.89 Å", "energy_meV_per_magnetic_atom": -0.5}, {"order": "spins opposed in all of the Np–Np pairs at 6.89 Å, none at 7.11 Å and none at 8.89 Å", "energy_meV_per_magnetic_atom": -0.4}, {"order": "spins opposed in all of the Np–Np pairs at 6.89 Å, none at 7.11 Å and all at 8.89 Å", "energy_meV_per_magnetic_atom": -0.4}, {"order": "spins opposed in none of the Np–Np pairs at 6.89 Å, all at 7.11 Å and all at 8.89 Å", "energy_meV_per_magnetic_atom": -0.3}, {"order": "parallel spins", "energy_meV_per_magnetic_atom": 0}]}, "structure": {"cell": {"a": 6.89, "b": 7.108, "c": 8.89, "alpha": 71.56, "beta": 89.7, "gamma": 78.99}, "sites": [["Li", "2i", 0.4624, 0.3555, 0.1748], ["Sr", "1a", 0, 0, 0], ["Np", "1b", 0, 0, 0.5], ["Br", "2i", 0.1095, 0.2525, 0.208], ["Br", "2i", 0.123, 0.2274, 0.6686], ["Br", "2i", 0.3678, 0.7544, 0.5483], ["Br", "2i", 0.4044, 0.7334, 0.0609]], "relaxed_in": "r²SCAN+U (U = 1 eV on Np)", "starting_structure": "a calculated one from the Alexandria database"}, "ground_state": {"method": "r²SCAN+U", "program": "dft", "energy_above_hull_meV_per_atom": 39}, "notes_on_the_results": {"notes": ["By their coarse meshes of k-points, the list's energies can be several meV off.", "The lowest orders that were compared lie within 1 meV per magnetic atom of each other, so in this method the crystal would order only below about 10 K, if at all, unless other pairs of spins couple more strongly.", "The magnetic order is undecided, since the lowest states are too close to rank with confidence. One of them has opposed spins and no net moment, and the values are for another.", "No state is clearly lower than this one, of those found from nine collinear starts. The list's distances and energies, per Np, are from rougher runs with fewer k-points, on the structure relaxed from parallel spins. With the full k-points, and relaxed only where that promised a gain, the best other state lies 0.1 meV per Np lower. That is so slight that parallel spins are shown by convention. The list leaves out further states, from −0.2 up.", "The electrons with a U may settle in several states, and this is the lowest that a search found in this cell."]}}